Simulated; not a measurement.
{"formula": "K7TaAs4", "space_group": "Pmn2_1", "property": "piezoelectric response", "method": {"name": "r²SCAN+rVV10, from the Berry phases and stresses of strained cells, the Born charges and the vibrations at Γ, at 0 K, with the response to a field in r²SCAN", "program": "dft", "known_error": "In our tests of r²SCAN on three crystals like wurtzite, d₃₃ was 2 to 20% from the measured one, and a soft crystal's coefficients, or those whose electrons' and atoms' parts largely cancel, can be much further off."}, "notes": ["The coefficients are the independent ones of one domain, in Voigt's notation, with x along a and y in the plane of a and b. e is for a held strain, and d for a free crystal. Both change sign in the inverted crystal.", "The values leave out spin–orbit coupling.", "The remaining notes are on the crystal's structure and ground state.", "The gap in r²SCAN+rVV10 is typically 20 to 30% too narrow, by our tests."], "caution": "Some of these results are doubtful; see the notes after them.", "structure": {"cell": {"a": 10.118, "b": 9.11, "c": 8.223}, "sites": [["K", "2a", 0, 0.0415, 0], ["K", "2a", 0, 0.3426, 0.2046], ["K", "2a", 0, 0.9104, 0.4722], ["K", "4b", 0.2088, 0.5351, 0.4918], ["K", "4b", 0.2145, 0.167, 0.6618], ["Ta", "2a", 0, 0.6782, 0.8678], ["As", "2a", 0, 0.4136, 0.7888], ["As", "2a", 0, 0.6857, 0.1687], ["As", "4b", 0.2051, 0.8107, 0.7717]], "relaxed_in": "r²SCAN+rVV10", "starting_structure": "a measured one from the Crystallography Open Database"}, "values": {"largest_longitudinal_e_C_per_m2": 0.3, "largest_longitudinal_d_pC_per_N": 12.7, "largest_shear_d_pC_per_N": 17.2, "size_of_hydrostatic_d_pC_per_N": 6.0, "largest_longitudinal_g_mV_m_per_N": 132, "largest_thickness_coupling_k2_percent": 3.2, "largest_shear_thickness_coupling_k2_percent": 3.8, "largest_clamped_film_e31f_C_per_m2": 0.26, "largest_harvesting_figure_GPa": 0.7, "e_C_per_m2": {"e15": -0.06, "e24": 0.09, "e31": -0.03, "e32": 0.14, "e33": -0.3}, "d_pC_per_N": {"d15": -5.0, "d24": 6.6, "d31": -1.0, "d32": 7.7, "d33": -12.7}, "elastic_constants_GPa": {"C11": 30.5, "C12": 17.8, "C13": 10.5, "C22": 39.6, "C23": 11.7, "C33": 30.1, "C44": 14.0, "C55": 12.6, "C66": 0.8}}, "ground_state": {"method": "r²SCAN+rVV10", "program": "dft", "energy_above_hull_meV_per_atom": 0, "magnetic_order": "none"}, "notes_on_the_results": {"notes": ["The longitudinal e is largest in size along c, at −0.30 C/m². Of that, −0.28 comes from the electrons with the atoms held, and −0.02 from the atoms' shifts.", "A plate's most nearly longitudinal thickness vibration has a coupling k² of up to 3.2%, with the plate's normal along c. Along it, the static permittivity with the cell held is 10.4, and the stiffness against stretching is 30 GPa. A shear thickness vibration's k² is up to 3.8%, with the normal along (x, y, z) = (0.00, 0.51, 0.86). Its motion is along (x, y, z) = (0.00, 0.79, −0.61), with an e of 0.20 C/m² in size and a stiffness at zero field of 11.7 GPa. The static permittivity along that normal is 10.2.", "In a film that its substrate holds in the plane, the transverse coefficient e₃₁,f, which is the charge on its faces for a stretch in the plane, is up to 0.26 C/m² in size, with the film's normal along c. With that normal, e₃₁,f is +0.26 C/m² for a stretch along (x, y, z) = (0.00, 1.00, 0.00), against +0.08 for one across that. Of the +0.26, +0.26 comes from the electrons with the atoms held, and 0.00 from the atoms' shifts. The harvesting figure e₃₁,f²/ε is up to 0.70 GPa, with the normal along c, where the film's relative permittivity is 10.7.", "In size, the largest longitudinal d is 12.7 pC/N, along c. The largest voltage coefficient g of a plate with electrodes on its faces, which is d over the free crystal's permittivity, both along its normal, is 132 mV m/N, along c. The largest shear coefficient of any cut is 17.2 pC/N in size, with the field along (x, y, z) = (0.00, 0.54, 0.84), and the shear in a plane that contains the field. The hydrostatic coefficient, which is the polarisation that an equal pressure on all sides gives, is 6.0 pC/N in size. For a field along the polar axis, in whichever sense gives the larger result, the least of the three principal strain coefficients is −7.7 pC/N.", "The stiffness against its softest strain is too small, or too uncertain, to tell whether the structure is mechanically stable."]}, "run_times": {"this_property": ["r²SCAN+rVV10 finite-difference Γ-point phonons with their ground state (24 atoms, 24 k-points): 13 min on 16 vCPUs (Intel Xeon).", "r²SCAN DFPT permittivity and Born charges with their ground state (24 atoms, 24 k-points, further k-points of its own for the field's response): 69 s on 16 vCPUs (Intel Xeon).", "r²SCAN+rVV10 single point with Berry-phase polarisation, 7 runs (24 atoms, 4×4×4 k-mesh): 62 to 89 s each on 16 vCPUs (Intel Xeon), summing to 8.2 min.", "Together these used 5.9 vCPU-hours."]}}